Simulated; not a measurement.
{"material": "amorphous SiO₂/largely crystalline HfO₂ with an oxide layer of 75% Sc and 25% Bi", "family": "dipole layers between amorphous silica and largely crystalline hafnia", "design": {"dopant": "Bi", "codopant": "Sc", "share": 75}, "added_cations_1e14_per_cm2": {"Bi": 1.81, "Sc": 5.44}, "method": "Learned potentials made this structure. NEP89 quenched the two films, and PET-MAD relaxed them, and then, with every mass set to 25 u, melted the middle of the stack at 5000 K, held it at 3200 K for 4.5 ps, cooled it to 1400 K in 9 ps and then to 100 K, and relaxed it. r²SCAN at 500 eV (PAW, Γ point, dipole correction) then relaxed it for up to 12 steps, towards 0.12 eV/Å. Atoms tagged 0 stayed where the potentials put them, and those tagged 2 moved as one body. The undoped stacks' and crystalline oxides' values were calculated beforehand in the DFT code, with the same PAW files. A threshold shift is the vacuum step of a blank, which is the same stack with a layer of HfO₂, less this stack's.", "check_against_measurements": "This method missed its check: for six elements, differences between mean shifts were 0.32 V off, where 0.25 was allowed and predicting no change gives 0.44. That supports a large change's direction, and not its size. The other quantities are unchecked. No measured shift was compared for Bi. Measured with Sc alone, in other stacks: −0.05 V for a whole film of its oxide, with fixed charge taken out (Adachi et al., ECS Transactions 11(4), 157, 2007).", "limits": "There is no silicon channel, gate metal or fixed charge, and the layer was put at the interface by hand. The potentials have no explicit long-range electrostatics. PET-MAD's energies favour large dipoles more than r²SCAN's do, so it probably exaggerates differences between layers. The slab's free faces can set its gap. The melt's height is fixed by an assumed volume for each oxide, which the added thickness mostly repeats.", "note": "This is one small glass. Its step scatters from glass to glass by 0.6 to 1.2 V, depending on the layer, so only the mean of many is a prediction. A state's shares are as the DFT code divides it among the atoms, and another division would give other shares.", "zero_of_the_shifts": "The blank only adds HfO₂ to HfO₂, which should shift nothing, yet its vacuum step lies 0.26 ± 0.05 V from that of the stack with no layer, for an unknown cause. So the zero of these shifts is unsure by about that much, and those from the blank were mostly more negative than the measured ones.", "threshold_shift_of_all_cells_V": {"mean": -0.292, "standard_error": 0.066, "cells": 126, "mean_from_the_stack_with_no_layer": -0.022}, "r2SCAN": {"vacuum_step_hafnia_less_silica_eV": -0.653, "slab_gap_eV": 2.662, "highest_filled_state_shares": {"O": 0.93, "Si": 0.0, "Hf": 0.04, "Bi": 0.0, "Sc": 0.03}, "lowest_empty_state_shares": {"O": 0.39, "Si": 0.01, "Hf": 0.0, "Bi": 0.53, "Sc": 0.05}, "threshold_shift_V": -0.775, "largest_force_left_eV_per_angstrom": 0.115, "dopants": {"Bi": {"effective_coordination_number": 3.66, "oxygen_bond_angstrom": 2.186, "share_of_its_oxygens_on_Si": 0.5, "share_of_its_oxygens_on_Hf": 0.38}, "Sc": {"effective_coordination_number": 4.89, "oxygen_bond_angstrom": 2.071, "share_of_its_oxygens_on_Si": 0.35, "share_of_its_oxygens_on_Hf": 0.62}}, "Si_O_Si_bridges": 44, "oxygens_on_one_Si": 8, "O_O_bonds": 0}, "structure_from_the_learned_potentials": {"cell_angstrom": [10.5, 10.5, 29.0], "elements": "O Si Si Si O O O Si O O O Si Si O Si O Si Si Si O Si O O Si O O O Si Si O O O O O Si O O Si O O Si O O O O Si O O Si O O O O Si O Si O O O Si Si O O Si O O O O O O O O O O O O O O O Hf O O O Hf O O O Hf O O Hf O Hf O O O O Hf O O O Hf O O Hf O O Hf Hf Hf O O O Hf O Hf O O O O O Hf Hf Hf Hf O O O Hf Hf O O Hf O O O Hf Hf Hf O Hf O O O Bi O Bi O Sc O O O Sc Sc O Sc Sc O O O Sc O O O", "tags": "00111100000110111001000110100110001110100111110011010100111110001101111012212111111212121221211121122221122121122121221212122111122212221121222111111111111111111111", "positions_angstrom": [[3.377, 3.662, 5.893], [4.443, 4.417, 6.877], [7.244, 6.688, 8.994], [2.564, 3.082, 12.285], [7.686, 9.916, 11.367], [1.037, 7.982, 14.982], [4.053, 10.207, 8.342], [3.452, 9.07, 7.339], [10.32, 10.194, 5.706], [0.429, 7.787, 6.99], [9.6, 4.135, 7.204], [2.591, 10.41, 11.993], [4.495, 0.446, 9.718], [0.727, 4.237, 5.249], [5.069, 7.474, 13.837], [4.121, 2.0, 9.919], [0.713, 8.279, 11.277], [1.226, 7.245, 8.338], [0.24, 4.218, 8.323], [3.485, 7.212, 14.174], [5.361, 7.169, 6.821], [0.87, 9.965, 8.161], [9.397, 2.346, 5.216], [8.667, 9.038, 10.42], [0.308, 1.539, 10.064], [4.699, 8.564, 6.434], [8.182, 1.95, 10.283], [9.644, 3.925, 5.617], [10.428, 0.563, 8.836], [1.3, 9.789, 11.258], [9.252, 10.129, 9.403], [4.219, 6.012, 6.754], [7.773, 5.666, 7.849], [6.551, 6.678, 5.829], [10.454, 3.051, 13.561], [4.792, 4.665, 10.705], [10.01, 3.908, 9.736], [0.819, 9.331, 6.661], [5.24, 1.768, 15.071], [2.749, 7.837, 8.176], [1.814, 3.294, 6.096], [8.234, 7.882, 9.4], [1.366, 3.694, 13.169], [3.868, 10.177, 11.022], [6.744, 3.911, 14.934], [2.136, 8.033, 13.831], [6.019, 4.172, 6.484], [0.948, 5.666, 8.434], [7.102, 0.899, 10.944], [6.1, 0.468, 9.749], [9.992, 1.498, 7.583], [6.96, 5.984, 10.394], [1.41, 1.772, 5.685], [3.868, 3.601, 9.924], [2.364, 9.515, 6.21], [7.235, 5.285, 6.339], [2.714, 9.597, 13.44], [2.456, 3.673, 10.75], [0.769, 7.691, 9.807], [9.644, 2.579, 10.577], [5.894, 5.521, 11.506], [4.112, 3.984, 8.401], [5.928, 7.349, 8.349], [10.37, 1.303, 6.002], [5.362, 6.839, 12.348], [9.641, 2.809, 12.174], [1.483, 3.366, 7.694], [6.535, 1.496, 12.311], [2.367, 1.455, 12.324], [6.666, 4.554, 12.511], [1.5, 7.474, 12.425], [8.346, 4.826, 5.223], [10.31, 1.443, 17.975], [3.395, 5.283, 21.967], [10.394, 0.032, 21.964], [8.671, 1.388, 20.076], [6.894, 7.811, 21.777], [3.306, 4.153, 18.158], [0.011, 6.727, 18.023], [3.374, 8.017, 19.65], [5.154, 6.658, 20.153], [1.576, 1.419, 19.972], [3.412, 9.378, 18.163], [10.395, 3.809, 23.352], [1.628, 6.697, 20.14], [8.643, 2.516, 23.724], [6.828, 6.238, 18.232], [1.645, 1.146, 22.246], [2.326, 0.206, 16.169], [5.144, 7.768, 23.732], [3.395, 3.808, 23.349], [1.574, 9.202, 19.71], [5.146, 1.145, 22.246], [8.696, 6.422, 16.23], [0.114, 4.1, 17.874], [9.728, 4.026, 14.619], [3.393, 2.557, 21.763], [8.68, 0.044, 18.474], [5.177, 1.399, 20.127], [1.648, 4.956, 23.783], [3.395, 0.03, 21.961], [8.645, 6.401, 22.264], [1.644, 2.515, 23.717], [8.566, 9.052, 15.233], [1.792, 0.132, 18.095], [8.645, 10.212, 23.78], [10.396, 5.285, 21.971], [6.986, 7.827, 19.609], [10.394, 9.065, 23.359], [6.659, 2.515, 16.37], [1.562, 3.943, 19.998], [5.145, 2.514, 23.718], [10.387, 2.561, 21.765], [8.8, 5.39, 18.095], [5.145, 4.955, 23.782], [10.452, 8.03, 19.653], [10.386, 7.812, 21.778], [8.642, 7.769, 23.739], [6.082, 6.801, 14.951], [6.893, 2.559, 21.764], [5.38, 9.043, 14.17], [8.644, 1.149, 22.249], [6.799, 2.76, 19.672], [5.147, 6.397, 22.26], [6.896, 3.808, 23.352], [8.724, 9.19, 19.94], [5.403, 10.051, 16.529], [5.097, 3.974, 20.128], [5.053, 0.068, 18.47], [3.395, 9.064, 23.356], [6.897, 5.284, 21.969], [1.646, 10.211, 23.777], [10.404, 2.8, 19.622], [5.144, 10.211, 23.778], [1.642, 7.769, 23.731], [8.647, 4.957, 23.784], [4.98, 5.293, 18.597], [3.312, 2.801, 19.676], [6.895, 9.063, 23.358], [5.314, 9.091, 19.774], [1.645, 6.398, 22.26], [6.896, 0.031, 21.964], [3.392, 7.809, 21.775], [8.725, 6.616, 19.993], [8.702, 0.317, 14.072], [3.934, 3.441, 12.97], [7.959, 5.517, 14.334], [3.48, 1.39, 18.229], [4.034, 0.087, 15.179], [3.43, 6.636, 18.204], [8.308, 3.702, 16.951], [8.539, 3.909, 19.593], [6.674, 8.582, 15.941], [10.061, 7.947, 16.279], [7.343, 8.973, 17.874], [9.886, 2.757, 16.364], [1.713, 5.36, 18.552], [8.279, 1.302, 15.879], [6.908, 1.223, 18.178], [9.63, 8.408, 11.587], [5.725, 2.952, 13.405], [5.95, 3.575, 17.889], [10.493, 1.65, 14.418], [10.309, 9.36, 17.789]]}, "structure_after_r2SCAN": {"cell_angstrom": [10.5, 10.5, 29.0], "elements": "O Si Si Si O O O Si O O O Si Si O Si O Si Si Si O Si O O Si O O O Si Si O O O O O Si O O Si O O Si O O O O Si O O Si O O O O Si O Si O O O Si Si O O Si O O O O O O O O O O O O O O O Hf O O O Hf O O O Hf O O Hf O Hf O O O O Hf O O O Hf O O Hf O O Hf Hf Hf O O O Hf O Hf O O O O O Hf Hf Hf Hf O O O Hf Hf O O Hf O O O Hf Hf Hf O Hf O O O Bi O Bi O Sc O O O Sc Sc O Sc Sc O O O Sc O O O", "tags": "00111100000110111001000110100110001110100111110011010100111110001101111012212111111212121221211121122221122121122121221212122111122212221121222111111111111111111111", "positions_angstrom": [[3.377, 3.662, 5.893], [4.443, 4.417, 6.877], [7.244, 6.672, 9.007], [2.74, 3.024, 12.342], [7.765, 9.873, 11.4], [1.197, 7.804, 14.931], [4.053, 10.207, 8.342], [3.452, 9.07, 7.339], [10.32, 10.194, 5.706], [0.429, 7.787, 6.99], [9.6, 4.135, 7.204], [2.735, 10.331, 12.026], [4.577, 0.374, 9.712], [0.727, 4.237, 5.249], [5.244, 7.27, 13.851], [4.206, 1.924, 9.86], [0.803, 8.259, 11.293], [1.226, 7.245, 8.338], [0.24, 4.218, 8.323], [3.642, 7.062, 14.149], [5.361, 7.169, 6.821], [0.87, 9.965, 8.161], [9.397, 2.346, 5.216], [8.728, 8.996, 10.434], [0.354, 1.509, 10.064], [4.699, 8.564, 6.434], [8.231, 1.909, 10.319], [9.644, 3.925, 5.617], [10.428, 0.563, 8.836], [1.378, 9.776, 11.348], [9.28, 10.1, 9.412], [4.219, 6.012, 6.754], [7.773, 5.666, 7.849], [6.551, 6.678, 5.829], [10.61, 2.844, 13.578], [4.993, 4.476, 10.699], [10.042, 3.873, 9.747], [0.819, 9.331, 6.661], [5.389, 1.553, 15.084], [2.749, 7.837, 8.176], [1.814, 3.294, 6.096], [8.251, 7.854, 9.422], [1.483, 3.558, 13.191], [3.963, 10.078, 11.001], [6.943, 3.642, 15.002], [2.304, 7.894, 13.793], [6.019, 4.172, 6.484], [0.948, 5.666, 8.434], [7.151, 0.836, 10.947], [6.184, 0.372, 9.727], [9.992, 1.498, 7.583], [7.047, 5.9, 10.384], [1.41, 1.772, 5.685], [3.976, 3.518, 9.92], [2.364, 9.515, 6.21], [7.235, 5.285, 6.339], [2.89, 9.458, 13.428], [2.605, 3.603, 10.805], [0.794, 7.718, 9.804], [9.693, 2.542, 10.601], [6.062, 5.344, 11.529], [4.112, 3.984, 8.401], [5.928, 7.349, 8.349], [10.37, 1.303, 6.002], [5.504, 6.645, 12.363], [9.753, 2.698, 12.204], [1.483, 3.366, 7.694], [6.508, 1.403, 12.278], [2.617, 1.382, 12.371], [6.848, 4.382, 12.527], [1.629, 7.4, 12.372], [8.346, 4.826, 5.223], [10.509, 1.028, 17.978], [3.684, 4.778, 21.995], [10.683, -0.473, 21.992], [8.955, 0.904, 20.124], [7.183, 7.305, 21.805], [3.586, 3.68, 18.207], [0.292, 6.305, 18.026], [3.66, 7.547, 19.681], [5.426, 6.183, 20.188], [1.85, 0.934, 19.962], [3.729, 8.917, 18.182], [10.684, 3.304, 23.381], [1.905, 6.214, 20.165], [8.932, 2.01, 23.752], [7.098, 5.791, 18.278], [1.934, 0.64, 22.274], [2.571, -0.185, 16.207], [5.433, 7.262, 23.76], [3.684, 3.302, 23.377], [1.872, 8.718, 19.727], [5.435, 0.639, 22.275], [8.915, 6.08, 16.286], [0.375, 3.67, 17.897], [9.89, 3.745, 14.696], [3.682, 2.051, 21.791], [8.947, -0.398, 18.532], [5.495, 0.917, 20.152], [1.937, 4.45, 23.811], [3.684, -0.476, 21.989], [8.934, 5.896, 22.292], [1.933, 2.01, 23.745], [8.812, 8.754, 15.305], [2.105, -0.331, 18.14], [8.934, 9.707, 23.808], [10.684, 4.78, 21.999], [7.247, 7.368, 19.651], [10.683, 8.559, 23.387], [6.887, 2.14, 16.372], [1.838, 3.459, 20.025], [5.434, 2.009, 23.747], [10.676, 2.055, 21.794], [9.07, 4.971, 18.13], [5.434, 4.449, 23.81], [10.737, 7.56, 19.69], [10.675, 7.306, 21.806], [8.931, 7.264, 23.767], [6.243, 6.567, 14.963], [7.182, 2.053, 21.792], [5.592, 8.827, 14.168], [8.933, 0.643, 22.277], [7.082, 2.309, 19.707], [5.436, 5.891, 22.288], [7.185, 3.302, 23.38], [8.986, 8.699, 19.959], [5.668, 9.802, 16.52], [5.382, 3.505, 20.176], [5.376, -0.396, 18.518], [3.684, 8.558, 23.384], [7.186, 4.778, 21.997], [1.935, 9.705, 23.806], [10.672, 2.334, 19.648], [5.433, 9.705, 23.806], [1.931, 7.263, 23.759], [8.936, 4.451, 23.812], [5.255, 4.831, 18.643], [3.599, 2.328, 19.712], [7.184, 8.557, 23.386], [5.582, 8.62, 19.839], [1.934, 5.892, 22.289], [7.185, -0.475, 21.992], [3.681, 7.303, 21.803], [9.016, 6.138, 20.007], [9.039, -0.052, 14.049], [4.066, 3.47, 13.066], [8.153, 5.239, 14.401], [3.8, 0.924, 18.271], [4.271, -0.165, 15.2], [3.708, 6.175, 18.234], [8.544, 3.312, 16.979], [8.824, 3.434, 19.607], [6.894, 8.314, 15.957], [10.307, 7.582, 16.323], [7.504, 8.602, 17.93], [10.124, 2.384, 16.393], [1.99, 4.886, 18.58], [8.496, 0.999, 15.744], [7.23, 0.822, 18.168], [9.715, 8.387, 11.602], [5.828, 2.819, 13.477], [6.217, 3.138, 17.932], [10.741, 1.402, 14.352], [10.579, 8.938, 17.843]]}, "run_times": ["melt and quench of 2 cells with the learned potential PET-MAD, 64 runs (164 atoms): 3,296 to 5,388 s each on 4 vCPUs (AMD EPYC).", "r²SCAN relaxation, 126 runs (164 atoms): 92 to 1,962 s each on 16 vCPUs (AMD EPYC, Intel Xeon).", "HSE06 single point, 4 runs (164 atoms): 405 to 858 s each on 16 vCPUs (AMD EPYC, Intel Xeon)."]}